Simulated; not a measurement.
{"material": "Pd(111) on HfO₂(110) (polar orthorhombic hafnia structure)", "family": "metal films on oxides and halides", "design": {"metal": "Pd(111)", "substrate": "o-HfO2(110)"}, "interface": "Pd(111) on HfO₂(110) (polar orthorhombic hafnia structure)", "metal_structure": "fcc", "model": "A clean film on a clean face, at 0 K. It is strained to a common cell with at least six of its atoms to a layer, and never to a smaller one or a multiple of that, even where the two lattices match, so it usually meets the face at many different sites. The work of adhesion is the work to part them, or twice the metal's surface energy if that is less. The contact angle follows from it by the Young–Dupré equation.", "method": "r²SCAN+rVV10 with PAW at 450 eV, in the DFT code. The learned potential PET-MAD searched for the face's reconstruction and the film's placing, and DFT relaxed the lowest that it found, with the ceramic's lower half held and the film's outer layers rigid. There is no dipole correction. Each material's crystal and surface energy, and an insulator's band edges, were calculated once beforehand, and aren't among this design's timed runs.", "check_against_measurements": {"summary": "The work of adhesion was compared with published wetting, mostly read at second hand (Harding 1970, Ogino 1973, Li 1992, Gladkikh 2015, and others). Nearly all is of liquid drops, whose works were divided by 0.78, the median ratio of the liquids' measured tensions to the calculated surface energies. On 46 pairs, changes were 0.73 J/m² off, against 0.84 for predicting none, but changes of substrate alone were no better than predicting none, and Fe, Co and Ni on silica came out about 1 J/m² too low. So the least change is supported only for a change of metal. A single contact angle, fitted to all pairs, does better, at 0.60. Pairs that reacted in the laboratory were left out, though some are allowed here, such as Ti on MgO. The angle was not scored, and the height and the barrier are unchecked. Three pairs that were found later, on Y₂O₃ and BaTiO₃, were missed by 0.4 to 0.6 J/m², and leave those figures nearly as they are. Only 16 of the listed crystals were compared, so the rest are unchecked, as are films of Sb, Bi and compounds.", "properties": {"work of adhesion": {"bar": "missed, with an error in a change of 0.73 J/m² where at most 0.45 was allowed, and 73% of signs right where 80% were needed", "least_change_taken_as_resolved": "0.8 J/m²"}}, "failed": {"a work of adhesion's change between two substrates": "an error in a change of 0.68 J/m², against a bar of 0.45 and 0.60 for predicting no change"}}, "work_of_adhesion_J_per_m2": 1.68, "work_to_part_J_per_m2": 1.68, "work_to_part_before_sides_relax_J_per_m2": 1.98, "work_to_part_by_PET_MAD_J_per_m2": 1.21, "contact_angle_degrees": 96, "metal_surface_energy_J_per_m2": 1.89, "ceramic_surface_energy_mean_of_both_faces_J_per_m2": 2.02, "first_layer_above_highest_ceramic_atom_angstrom": 2.08, "first_layer_to_nearest_ceramic_atom": {"Pd–O": {"least_angstrom": 2.08, "mean_angstrom": 2.6}, "Pd–Hf": {"least_angstrom": 2.62, "mean_angstrom": 3.05}}, "in_the_top_angstrom_of_a_cell_of_the_bare_face": "4 O and 2 Hf", "area_angstrom2": 73.1, "film_principal_strains": [0.0358, -0.0212], "angle_as_laid_between_film_shortest_in_plane_bond_and_face_shortest_repeat_degrees": 13.5, "k_mesh": [4, 3, 1], "electron_barrier_with_HSE06_edges_eV": 3.46, "ceramic_HSE06_gap_on_its_mesh_eV": 6.14, "barrier_range_over_the_middle_atoms_eV": 0.41, "barrier_definition": "The bulk's HSE06 conduction edge, lined up on the electrostatic potential at the slab's middle atoms, less the slab's r²SCAN+rVV10 Fermi level. The range is the span of those atoms' line-ups. That span is between single sites of a thin, relaxed slab, and isn't the mean's error. In 173 test designs the innermost atoms alone moved the mean by at most about 0.25 eV.", "bulk_HSE06_and_r2SCAN_edges_seconds_on_16_CPUs": 103, "crystals": ["HfO₂ is indexed in Pca21, with a = 5.230 Å, b = 5.018 Å, c = 5.045 Å, as DFT relaxed it. It started from the Materials Project's entry mp-685097, which PET-MAD relaxed first."], "structure_relaxed_by_PET_MAD": {"cell_angstrom": [[-7.248, 0.0, 0.0], [0.0, -10.09, 0.0], [0.0, 0.0, 29.283]], "elements": ["O", "O", "O", "O", "O", "O", "Hf", "Hf", "Hf", "Hf", "O", "O", "O", "O", "Hf", "Hf", "Hf", "Hf", "O", "O", "O", "O", "O", "O", "O", "O", "O", "O", "O", "O", "Hf", "Hf", "Hf", "Hf", "O", "O", "O", "O", "Hf", "Hf", "Hf", "Hf", "O", "O", "O", "O", "O", "O", "O", "O", "O", "O", "O", "O", "Hf", "Hf", "Hf", "Hf", "O", "O", "O", "O", "Hf", "Hf", "Hf", "Hf", "O", "O", "O", "O", "O", "O", "Pd", "Pd", "Pd", "Pd", "Pd", "Pd", "Pd", "Pd", "Pd", "Pd", "Pd", "Pd", "Pd", "Pd", "Pd", "Pd", "Pd", "Pd", "Pd", "Pd", "Pd", "Pd", "Pd", "Pd", "Pd", "Pd", "Pd", "Pd", "Pd", "Pd", "Pd", "Pd", "Pd", "Pd", "Pd", "Pd", "Pd", "Pd", "Pd", "Pd", "Pd", "Pd", "Pd", "Pd"], "positions_angstrom": [[-2.454, -3.844, 5.5], [-2.454, -8.888, 5.5], [-6.848, -1.65, 5.515], [-6.848, -6.695, 5.515], [-2.361, -1.231, 5.672], [-2.361, -6.276, 5.672], [-4.039, -5.038, 5.947], [-4.039, -10.083, 5.947], [-0.706, -5.118, 5.973], [-0.706, -0.073, 5.973], [-5.944, -4.218, 6.04], [-5.944, -9.263, 6.04], [-4.441, -1.812, 6.796], [-4.441, -6.856, 6.796], [-2.484, -2.536, 7.228], [-2.484, -7.581, 7.228], [-6.286, -2.503, 7.247], [-6.286, -7.548, 7.247], [-0.796, -3.778, 7.596], [-0.796, -8.823, 7.596], [-3.631, -4.327, 7.706], [-3.631, -9.372, 7.706], [-0.757, -1.235, 7.702], [-0.757, -6.28, 7.702], [-5.897, -3.79, 9.059], [-5.897, -8.834, 9.059], [-3.083, -1.828, 9.101], [-3.083, -6.873, 9.101], [-5.81, -1.258, 9.154], [-5.81, -6.303, 9.154], [-0.362, -5.029, 9.394], [-0.362, -10.074, 9.394], [-4.152, -5.066, 9.566], [-4.152, -0.022, 9.566], [-2.184, -4.352, 9.977], [-2.184, -9.397, 9.977], [-0.675, -1.812, 10.438], [-0.685, -6.856, 10.432], [-5.974, -2.537, 10.851], [-5.986, -7.574, 10.854], [-2.49, -2.527, 11.008], [-2.503, -7.57, 11.012], [-4.311, -3.787, 11.234], [-4.328, -8.83, 11.219], [-7.044, -4.331, 11.294], [-7.059, -9.361, 11.287], [-4.194, -1.271, 11.32], [-4.21, -6.31, 11.334], [-2.141, -3.768, 12.714], [-2.208, -8.824, 12.724], [-6.464, -1.802, 12.718], [-6.514, -6.84, 12.729], [-2.027, -1.267, 12.816], [-2.051, -6.317, 12.805], [-3.823, -5.054, 13.071], [-3.853, -10.118, 13.056], [-0.369, -5.062, 13.138], [-0.362, -0.027, 13.123], [-5.636, -4.368, 13.64], [-5.651, -9.383, 13.61], [-4.129, -1.792, 14.193], [-4.174, -6.798, 14.231], [-2.165, -2.546, 14.506], [-2.224, -7.626, 14.499], [-6.006, -2.559, 14.566], [-6.055, -7.616, 14.558], [-0.494, -3.743, 14.713], [-0.552, -8.806, 14.665], [-3.147, -4.307, 14.917], [-3.282, -9.376, 14.929], [-0.357, -1.264, 14.922], [-0.488, -6.351, 14.914], [-2.85, -4.407, 16.971], [-7.415, -3.495, 17.031], [-4.747, -2.515, 17.068], [-3.412, -7.108, 17.058], [-0.766, -6.188, 17.011], [-5.409, -5.28, 17.062], [-4.03, -9.794, 16.846], [-1.374, -8.92, 17.1], [-6.005, -8.004, 17.181], [-2.142, -11.69, 17.122], [-6.742, -10.793, 16.939], [-4.34, -4.096, 19.312], [-1.734, -3.203, 19.294], [-6.352, -2.294, 19.277], [-4.978, -6.837, 19.362], [-2.342, -5.922, 19.261], [-6.977, -5.026, 19.301], [-5.651, -9.682, 19.215], [-3.03, -8.697, 19.281], [-7.63, -7.772, 19.345], [-3.688, -11.428, 19.308], [-1.035, -10.524, 19.336], [-5.93, -3.829, 21.536], [-3.295, -2.912, 21.536], [-0.659, -1.995, 21.536], [-6.589, -6.581, 21.536], [-3.954, -5.664, 21.536], [-1.318, -4.746, 21.536], [-7.248, -9.333, 21.536], [-4.612, -8.415, 21.536], [-1.977, -7.498, 21.536], [-5.272, -11.167, 21.536], [-2.636, -10.25, 21.536], [-2.855, -4.441, 23.783], [-7.468, -3.523, 23.783], [-4.832, -2.606, 23.783], [-3.514, -7.192, 23.783], [-0.879, -6.275, 23.783], [-5.491, -5.358, 23.783], [-4.173, -9.944, 23.783], [-1.538, -9.027, 23.783], [-6.15, -8.11, 23.783], [-2.196, -11.779, 23.783], [-6.809, -10.861, 23.783]]}, "structure_relaxed_by_DFT": {"cell_angstrom": [[-7.248, 0.0, 0.0], [0.0, -10.09, 0.0], [0.0, 0.0, 29.283]], "elements": ["O", "O", "O", "O", "O", "O", "Hf", "Hf", "Hf", "Hf", "O", "O", "O", "O", "Hf", "Hf", "Hf", "Hf", "O", "O", "O", "O", "O", "O", "O", "O", "O", "O", "O", "O", "Hf", "Hf", "Hf", "Hf", "O", "O", "O", "O", "Hf", "Hf", "Hf", "Hf", "O", "O", "O", "O", "O", "O", "O", "O", "O", "O", "O", "O", "Hf", "Hf", "Hf", "Hf", "O", "O", "O", "O", "Hf", "Hf", "Hf", "Hf", "O", "O", "O", "O", "O", "O", "Pd", "Pd", "Pd", "Pd", "Pd", "Pd", "Pd", "Pd", "Pd", "Pd", "Pd", "Pd", "Pd", "Pd", "Pd", "Pd", "Pd", "Pd", "Pd", "Pd", "Pd", "Pd", "Pd", "Pd", "Pd", "Pd", "Pd", "Pd", "Pd", "Pd", "Pd", "Pd", "Pd", "Pd", "Pd", "Pd", "Pd", "Pd", "Pd", "Pd", "Pd", "Pd", "Pd", "Pd"], "positions_angstrom": [[-2.454, -3.844, 5.5], [-2.454, -8.888, 5.5], [-6.848, -1.65, 5.515], [-6.848, -6.695, 5.515], [-2.361, -1.231, 5.672], [-2.361, -6.276, 5.672], [-4.039, -5.038, 5.947], [-4.039, -10.083, 5.947], [-0.706, -5.118, 5.973], [-0.706, -0.073, 5.973], [-5.944, -4.218, 6.04], [-5.944, -9.263, 6.04], [-4.441, -1.812, 6.796], [-4.441, -6.856, 6.796], [-2.484, -2.536, 7.228], [-2.484, -7.581, 7.228], [-6.286, -2.503, 7.247], [-6.286, -7.548, 7.247], [-0.796, -3.778, 7.596], [-0.796, -8.823, 7.596], [-3.631, -4.327, 7.706], [-3.631, -9.372, 7.706], [-0.757, -1.235, 7.702], [-0.757, -6.28, 7.702], [-5.897, -3.79, 9.059], [-5.897, -8.834, 9.059], [-3.083, -1.828, 9.101], [-3.083, -6.873, 9.101], [-5.81, -1.258, 9.154], [-5.81, -6.303, 9.154], [-0.362, -5.029, 9.394], [-0.362, -10.074, 9.394], [-4.152, -5.066, 9.566], [-4.152, -0.022, 9.566], [-2.184, -4.352, 9.977], [-2.184, -9.397, 9.977], [-0.674, -1.824, 10.418], [-0.682, -6.869, 10.409], [-5.972, -2.533, 10.844], [-5.981, -7.572, 10.844], [-2.487, -2.52, 11.002], [-2.497, -7.564, 11.002], [-4.315, -3.787, 11.232], [-4.329, -8.831, 11.218], [-7.03, -4.338, 11.282], [-7.045, -9.372, 11.28], [-4.197, -1.271, 11.315], [-4.211, -6.312, 11.325], [-2.135, -3.769, 12.686], [-2.193, -8.825, 12.696], [-6.473, -1.807, 12.702], [-6.515, -6.84, 12.702], [-2.016, -1.266, 12.791], [-2.041, -6.315, 12.775], [-3.822, -5.048, 13.046], [-3.847, -10.109, 13.033], [-0.371, -5.056, 13.118], [-0.361, -0.024, 13.112], [-5.631, -4.377, 13.64], [-5.644, -9.39, 13.609], [-4.126, -1.811, 14.133], [-4.164, -6.822, 14.173], [-2.166, -2.539, 14.486], [-2.215, -7.615, 14.47], [-5.998, -2.56, 14.544], [-6.044, -7.608, 14.527], [-0.498, -3.734, 14.677], [-0.548, -8.798, 14.646], [-3.128, -4.32, 14.872], [-3.245, -9.389, 14.895], [-0.355, -1.263, 14.9], [-0.478, -6.343, 14.874], [-2.828, -4.401, 16.926], [-7.379, -3.487, 16.972], [-4.735, -2.526, 17.009], [-3.399, -7.111, 16.999], [-0.754, -6.194, 16.966], [-5.388, -5.292, 17.005], [-4.024, -9.82, 16.808], [-1.373, -8.934, 17.021], [-5.998, -8.016, 17.11], [-2.12, -11.699, 17.066], [-6.708, -10.774, 16.894], [-4.348, -4.1, 19.245], [-1.735, -3.213, 19.222], [-6.357, -2.296, 19.208], [-4.981, -6.842, 19.279], [-2.348, -5.922, 19.2], [-6.983, -5.034, 19.239], [-5.654, -9.681, 19.156], [-3.032, -8.708, 19.215], [-7.642, -7.774, 19.267], [-3.692, -11.43, 19.234], [-1.034, -10.524, 19.26], [-5.947, -3.847, 21.45], [-3.312, -2.93, 21.45], [-0.676, -2.012, 21.45], [-6.606, -6.598, 21.45], [-3.97, -5.681, 21.45], [-1.335, -4.764, 21.45], [-7.265, -9.35, 21.45], [-4.629, -8.433, 21.45], [-1.994, -7.516, 21.45], [-5.288, -11.185, 21.45], [-2.653, -10.268, 21.45], [-2.872, -4.458, 23.697], [-7.485, -3.541, 23.697], [-4.849, -2.624, 23.697], [-3.531, -7.21, 23.697], [-0.896, -6.293, 23.697], [-5.508, -5.376, 23.697], [-4.19, -9.962, 23.697], [-1.554, -9.044, 23.697], [-6.167, -8.127, 23.697], [-2.213, -11.796, 23.697], [-6.826, -10.879, 23.697]]}, "run_times": ["search of a film's placings with PET-MAD (116 atoms): 99 s on 16 vCPUs (AMD EPYC).", "r²SCAN+rVV10 relaxation of a slab, 5 runs (44 to 116 atoms): 59 to 313 s each on 16 vCPUs (AMD EPYC, Intel Xeon).", "r²SCAN+rVV10 levels of a slab (116 atoms): 137 s on 16 vCPUs (AMD EPYC)."]}